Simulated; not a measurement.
{"formula": "MgAgAu6", "space_group": "P-6m2", "property": "optical response and colour of a metal", "method": {"name": "r²SCAN", "program": "dft", "known_error": "In our tests on 21 metals, its reflectance near 633 nm missed the measured one by 4 percentage points in the median, but by 19 to 28 in copper, TiN and AuAl₂, and in an earlier test by 38 in VN."}, "notes": ["The spectrum is that of independent particles, without local fields or spin–orbit coupling. The free electrons' damping isn't calculated, but taken as 0.1 eV. The transitions between bands are smeared by 0.1 eV, and their lifetimes, which would smooth peaks and dips, are left out.", "A reflectance is a flat surface's at normal incidence, and the colour is that of its mirror reflection in daylight. They and ε are means over polarisations. The film is free-standing and has that mean ε, and the sunlight is AM1.5G. The sphere is far smaller than the wavelength, and a value for a range is a mean over photon energy.", "r²SCAN puts the filled d bands of Au too high, so any transitions from them begin too low, in a true metal by some tenths of an eV.", "The lowest plasmon is taken as the first energy at which ε₁ rises through zero with an ε₂ under 2, or under 5 if that zero is sharp."], "values": {"unscreened_plasma_energy_of_free_electrons_eV": 7.48, "least_unscreened_plasma_energy_over_polarisations_eV": 7.23, "polarisation_of_plasmon_and_onset": "none, as they are those of the mean ε", "lowest_plasmon_eV": null, "interband_onset_eV": null, "reflectance_percent": {"450 nm": 55, "550 nm": 76, "633 nm": 85, "650 nm": 86}, "permittivity_at_633_nm": {"ε1": -17, "ε2": 6.4}, "interband_ε2": {"0.5 eV": 87, "0.75 eV": 27, "1 eV": 26, "1.25 eV": 17, "1.5 eV": 11, "2 eV": 5.3, "3 eV": 5.9, "5 eV": 4.3}, "plasmonic_quality_−ε1/ε2_at_633_nm": 2.7, "colour_CIELAB": {"L*": 90, "a*": 1, "b*": 17, "C*": 17}, "sunlight_absorbed_by_an_opaque_piece_percent": 20, "daylight_through_a_10_nm_film_percent": 45, "width_of_hyperbolic_range_eV": 0.0, "absorption_of_a_small_sphere_in_water_um2_per_um3": {"400 to 700 nm": 30, "700 to 1350 nm": 1.8}, "mean_interband_ε2_from_800_to_2500_nm": 27}, "structure": {"cell": {"a": 5.78, "c": 4.811}, "sites": [["Mg", "1a", 0, 0, 0], ["Ag", "1d", "1/3", "2/3", 0.5], ["Au", "3j", 0.4997, 0.5003, 0], ["Au", "3k", 0.8349, 0.1651, 0.5]], "relaxed_in": "r²SCAN", "starting_structure": "a calculated one from the Alexandria database"}, "ground_state": {"method": "r²SCAN", "program": "dft", "energy_above_hull_meV_per_atom": 12, "magnetic_order": "none"}, "notes_on_the_results": {"notes": ["The free electrons' plasma energy is 7.48 eV (7.2 across c and 8.0 along c). The mean ε₁ first rises through zero at 5.75 eV, but with an ε₂ of 3.7 that is too damped to count as a plasmon. With such a loss a zero counts only if its width is under a fifth of its energy, and this one's width is more than that energy. The mean ε has no plasmon up to 23 eV.", "Up to 8 eV, the mean ε₂ of the transitions between bands has a local peak of 6.3 at 3.3 eV. It is already over 1 at 0.3 eV, the lowest energy that is looked at, so no onset is given.", "At 633 nm, depending on the polarisation, it reflects 84% across c and 88% along c, a contrast of 3 points by the unrounded values.", "The absorption of a small sphere of it in water has no strong, clear peak between 0.5 and 5 eV, but rises to 89 μm² per μm³ by 5 eV. The sphere's plasmon needs ε₁ near −3.5 and a small ε₂.", "From 5.65 eV to 5.97 eV, ε₁ is negative for one polarisation and positive for another, and that is the widest of several such stretches. But to count as hyperbolic it has to be larger in size than ε₂ in both, and no such range is 0.05 eV wide. Within that stretch it comes nearest at 5.84 eV, where ε is 0.19 + 3.8i across c and −0.18 + 3.5i along c."]}, "run_times": {"this_property": ["r²SCAN single point with independent-particle optics (8 atoms, 576 k-points, 115 bands, k·p interpolation between the k-points): 57 s on 4 vCPUs (AMD EPYC)."]}}